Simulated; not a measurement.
{"formula": "K2Cu2PaTe4", "space_group": "C2/m", "property": "Bader charges", "method": {"name": "r²SCAN+rVV10, with Bader's analysis of the density", "program": "our DFT code", "known_error": "In our tests on over 100 crystals, our DFT code's and VASP's mean charges of an element differed by 0.01 e in the median, and by about 0.3 e at most, in perchlorates, where our DFT code's match a calculation with all the electrons."}, "notes": ["Sites are numbered by element in the order of the structure's list, and are given only where an element's atoms differ by 0.05 e or more.", "A Bader charge is not an oxidation state: in a salt it's usually smaller, and in an alloy it also counts how the atoms share the space.", "Our own script averages the atoms' charges, and gives any maximum of the density on a bond between two like atoms of a non-metal or metalloid to those atoms.", "The values leave out spin–orbit coupling.", "The remaining notes are on the crystal's structure and ground state.", "Few compounds of Pa have been made, so a missing competing phase is likelier than usual.", "A partly filled 5f shell has several states in r²SCAN, and a calculation can end in one that is up to 0.1 eV per atom above the lowest, with another gap and another ranking of the magnetic orders.", "With moments on an open 5f shell, the gap in r²SCAN+rVV10 was typically one to two thirds of HSE06's in our tests, both without spin–orbit coupling, which may narrow them.", "With spin–orbit coupling a gap in r²SCAN+rVV10 is usually too narrow, so it needn't be nearer the real one than the gap without.", "r²SCAN+rVV10 can choose the wrong magnetic order, or give one to a crystal that really has none."], "caution": "The crystal's structure or ground state is in some doubt; see the notes after the results.", "structure": {"cell": {"a": 15.817, "b": 4.349, "c": 8.34, "beta": 109.79}, "sites": [["K", "4i", 0.1363, 0, 0.5616], ["Cu", "4i", 0.318, 0, 0.0071], ["Pa", "2a", 0, 0, 0], ["Te", "4i", 0.204, 0, 0.1845], ["Te", "4i", 0.4779, 0, 0.2455]], "relaxed_in": "r²SCAN+rVV10", "starting_structure": "a calculated one from the Alexandria database"}, "values": {"mean_charges_e": {"K": 0.8, "Cu": 0.2, "Pa": 1.87, "Te": -0.97}, "charges_of_unlike_sites_e": {"Te1": -0.89, "Te2": -1.04}, "mean_basin_volumes_Å3": {"K": 22.2, "Cu": 16.0, "Pa": 22.7, "Te": 42.7}}, "ground_state": {"method": "r²SCAN+rVV10", "program": "our DFT code", "energy_above_hull_meV_per_atom": 3, "magnetic_order": "antiferromagnetic"}, "notes_on_the_results": {"notes": ["The remaining notes are on the crystal's structure and ground state.", "The ground state's moments on protactinium are the spins alone, without the orbital moments that spin–orbit coupling brings. The real moments on protactinium, and their order, may be quite different, or they may vanish.", "In its magnetic order, a distortion shifts atoms by up to 0.02 Å, which is averaged out in the structure that is given.", "The ground state's band edges weren't searched for again with spin–orbit coupling, so its gap with that may be too wide."]}, "run_times": {"this_property": ["Our DFT code, r²SCAN+rVV10 single point with Bader charges, with its SCF unconverged (18 atoms, 240 k-points, spin-polarised): 23 min on 16 vCPUs (Intel Xeon).", "Our DFT code, r²SCAN+rVV10 single point with Bader charges (18 atoms, 240 k-points, spin-polarised): 15 min on 32 vCPUs (Intel Xeon).", "Together these used 14 vCPU-hours."]}}